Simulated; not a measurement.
{"material": "amorphous InGaZnO₄", "defect": "Sn in place of In", "method": "These results are calculated by density functional theory, in the hybrid HSE06 unless a key names another functional. The film is modelled by 6 periodic cells, with no surface, which were chosen from 8 for a low energy and a wide gap. First the learned potential PET-MAD-S 1.6 quenched them from the melt at about 60 K/ps, with springs to keep hot anions from pairing. r²SCAN then aged each by keeping whichever of over 100 local disturbances lowered it, and r²SCAN+rVV10 relaxed it to zero stress. Plain r²SCAN then relaxed its atoms once more. Each site is a random In atom of a cell. The film only relaxes about the defect, and isn't melted or annealed with it, so an impurity that was there during growth may be bonded otherwise. Our plane-wave PAW DFT code relaxed each charge at fixed volume and spin, first in r²SCAN (500 eV) from distorted starts and from the neighbouring charges' structures, and then in HSE06 (450 eV) from the best of those, at the k-point (¼, ¼, ¼), with Γ too for the band edges. Spin–orbit coupling and zero-point motion are left out. Charged cells have Kumagai and Oba's correction, and vertical levels that of Gake et al., both in our own code, with the film's dielectric constants from perturbation theory in r²SCAN, at Γ in one to three of its cells.", "known_error": "In our tests, mostly on vacancies, H and main-group guests in oxides and nitrides, a site's thermodynamic level in HSE06 moved by 0.05 eV in VASP at the same structures (root mean square), by 0.2 in a cell four times as large, and by 0.2 with 60% more starts, which moved a mean of six sites by 0.1. Most hardly moved, and a few by 1 eV or more. Those starts moved HSE06's vertical levels by 0.4 eV, and formation energies in both HSE06 and r²SCAN by 0.2, apart from two sites in Si₃N₄. Where we compared them, HSE06's gaps of such cells lay from about 1.5 eV under measured ones (SiO₂ and AlN) to about 1 over (Nb₂O₅), so whether a level near an edge is in a real film's gap isn't settled.", "check_against_measurements": "In HSE06, eleven vertical levels in amorphous oxides were 0.9 eV from measured absorption, photoemission and detrapping energies (root mean square), which misses our bar of 0.6, though an absorption also has the attraction that these leave out. The error in a change was 1.2 eV, against 2.1 for predicting none. HSE06's thermodynamic levels in two silicate glasses failed against redox potentials in melts: under 80% of pairs were in order, and changes were worse than predicting none. A melt compensates each charge and these cells don't, and the errors follow the defect's charge, by about 1 eV for each unit.", "definitions": "A level is the Fermi level at which two relaxed charges are equal in energy, whatever barrier lies between them. A vertical level keeps the atoms of its first charge, and has no attraction between electron and hole. Each method's edges are its own highest filled and lowest empty levels of the same cell with nothing added. They can be tail states, and they and the film's own traps can lie on the miscoordinated atoms that a fast quench leaves. U is the level at which a charge gains an electron less that at which it loses one. It is given only at sites where every carrier is on or beside the defect, and the spin on the Sn changes in both steps with no bond between anions made or broken, so its mean needn't be the difference of the mean levels. A carrier counts as spread if under about half of it lies in a sphere of 15 atoms' volume. So small a cell can't hold a shallow, hydrogen-like state. A state with no unpaired electron is spin-restricted. Each method has its own state of each charge, which is the lowest that it found, except that one with a spread carrier has to be 0.7 eV lower to count, and one with a carrier trapped elsewhere 0.5 eV. Charges that weren't tried can be lower, as the film itself can trap further carriers. A bond is any contact within 0.45 Å of the covalent radii's sum that no third atom bridges at over 80°. Formation energies have the Fermi level at the method's own valence edge, and exchange atoms with grey Sn and tetragonal In. They leave out what the glass itself gained, where undoing the defect shows a gain. If the Sn held all the change, its formal valence would be the charge plus 3. An atom's spin or share is that in its Voronoi cell.", "charges_tried": ["+1", "0", "−1"], "site": "2 of 6", "place_angstrom": [7.66, 9.73, 8.04], "bonds_of_the_In_that_was_there_in_r2scan": "O at 2.09, O at 2.15, O at 2.15, O at 2.17, O at 2.18 Å", "the_host_cells_atoms_by_number_of_bonds_in_r2scan": {"Ga": {"4": 6, "5": 8, "6": 1}, "In": {"5": 10, "6": 5}, "O": {"3": 24, "4": 36}, "Zn": {"4": 9, "5": 6}}, "structure_before_relaxing_made_from_the_r2scan_host": {"lattice_angstrom": [[10.762, 0.066, 0.097], [0.063, 10.805, 0.177], [0.095, 0.18, 10.939]], "positions_angstrom": {"Ga1": [2.59, 1.94, 9.95], "Ga2": [9.46, 5.18, 1.3], "Ga3": [8.39, 5.13, 3.94], "Ga4": [1.26, 4.55, 8.1], "Ga5": [6.29, 9.72, 11.12], "Ga6": [4.01, 0.73, 1.12], "Ga7": [6.74, 2.55, 2.58], "Ga8": [10.68, 6.8, 5.81], "Ga9": [8.2, 8.57, 4.91], "Ga10": [0.87, 7.82, 10.65], "Ga11": [3.27, 10.95, 4.59], "Ga12": [10.82, 9.31, 8.26], "Ga13": [5.03, 8.96, 6.16], "Ga14": [10.84, 10.17, 5.41], "Ga15": [7.65, 3.0, 7.92], "In16": [9.28, 6.02, 9.02], "In17": [0.11, 2.49, 3.29], "In18": [4.53, 4.32, 8.61], "In19": [1.58, 4.73, 0.12], "In20": [3.79, 6.86, 1.08], "In21": [5.02, 1.25, 7.4], "In22": [2.47, 7.81, 7.76], "In23": [6.45, 4.66, 0.59], "In24": [7.12, 6.26, 6.6], "In25": [5.58, 7.35, 9.18], "In26": [9.94, 1.98, 0.24], "In27": [10.5, 1.49, 8.12], "In28": [9.11, 10.71, 2.88], "In29": [1.54, -0.77, 1.87], "O30": [0.79, 1.58, 9.8], "O31": [6.65, 2.2, 6.33], "O32": [8.01, 4.81, 7.81], "O33": [10.56, 5.55, 7.14], "O34": [3.7, 5.92, 4.23], "O35": [1.93, 3.27, 3.97], "O36": [2.5, 5.78, 7.56], "O37": [8.74, 2.41, 9.47], "O38": [5.19, 3.3, 3.35], "O39": [0.21, 6.23, 1.0], "O40": [3.24, 0.99, 2.78], "O41": [0.17, 4.73, 9.59], "O42": [0.91, 6.65, 4.17], "O43": [9.47, 10.35, 9.03], "O44": [1.7, 10.01, 4.28], "O45": [2.45, 6.85, 10.43], "O46": [6.78, 5.02, 4.88], "O47": [5.78, 6.3, 1.88], "O48": [5.98, 2.78, 8.81], "O49": [10.55, 3.63, 1.44], "O50": [3.52, 1.16, 5.84], "O51": [9.92, 0.97, 4.46], "O52": [4.34, 8.73, 8.19], "O53": [4.11, 3.74, 6.53], "O54": [4.89, 8.53, 10.82], "O55": [5.25, 6.01, 7.52], "O56": [10.02, 9.07, 4.0], "O57": [6.51, 7.97, 5.59], "O58": [0.98, 3.03, 7.03], "O59": [4.65, 9.75, 4.46], "O60": [8.87, 6.41, 2.65], "O61": [7.66, 8.47, 0.38], "O62": [3.41, 2.37, 0.53], "O63": [7.3, 1.08, 3.52], "O64": [8.87, 6.82, 5.34], "O65": [8.54, 0.46, 0.73], "O66": [9.07, 2.29, 6.86], "O67": [7.85, 4.05, 2.41], "O68": [2.81, 10.54, 0.41], "O69": [7.53, 7.61, 8.38], "O70": [5.66, 10.69, 1.51], "O71": [9.84, 4.11, 4.41], "O72": [6.04, 10.35, 6.89], "O73": [6.3, 2.59, 0.79], "O74": [10.92, 0.94, 1.97], "O75": [0.5, 8.24, 6.59], "O76": [1.64, 9.1, 9.21], "O77": [10.29, 7.79, 9.43], "O78": [2.63, 3.78, 9.35], "O79": [3.59, 0.92, 8.82], "O80": [8.37, 5.52, 10.86], "O81": [0.57, 10.71, 7.01], "O82": [2.87, 4.91, 1.76], "O83": [3.44, 7.96, 5.93], "O84": [5.09, 5.59, 10.27], "O85": [6.61, 10.75, 9.64], "O86": [8.71, 9.92, 6.14], "O87": [10.83, 8.96, 1.07], "O88": [7.55, 9.1, 3.23], "O89": [2.63, 8.15, 2.28], "Zn90": [9.31, 9.74, 10.92], "Zn91": [3.38, 3.04, 2.48], "Zn92": [2.5, 2.79, 5.85], "Zn93": [7.36, 7.53, 2.01], "Zn94": [2.01, 5.19, 3.55], "Zn95": [7.1, 1.61, 10.35], "Zn96": [2.75, 7.88, 4.16], "Zn97": [6.07, 10.35, 3.41], "Zn98": [5.56, 3.35, 5.28], "Zn99": [5.35, 5.39, 3.52], "Zn100": [10.04, 3.86, 6.28], "Zn101": [10.63, 7.55, 2.73], "Zn102": [8.13, 1.13, 5.47], "Zn103": [3.49, 9.87, 9.66], "Zn104": [3.84, 5.79, 6.11], "Sn105": [7.66, 9.73, 8.04]}}, "gap_in_hse06_ev": 2.61, "gap_in_r2scan_ev": 1.39, "levels": [{"charges": "+1/0", "above_valence_edge_in_hse06_ev": null, "below_conduction_edge_in_hse06_ev": null, "notes_on_hse06": ["Here there is no value, as a carrier is spread over the cell at charge 0."]}, {"charges": "0/−1", "above_valence_edge_in_hse06_ev": null, "below_conduction_edge_in_hse06_ev": null, "notes_on_hse06": ["Here there is no value, as a carrier is spread over the cell at charge 0."]}, {"charges": "+1/−1", "above_valence_edge_in_hse06_ev": 3.35, "below_conduction_edge_in_hse06_ev": -0.73, "above_valence_edge_in_r2scan_ev": 2.34, "notes_on_hse06": ["Here it lies above the conduction edge, so charge −1 is at best metastable."]}], "vertical_levels": [{"from_charge": "−1", "to_charge": "0", "above_valence_edge_in_hse06_ev": 1.46, "below_conduction_edge_in_hse06_ev": 1.15}], "states_in_hse06": [{"charge": "+1", "unpaired_electrons": 0, "lowest_of_the_charges_tried_at_fermi_levels": "throughout the gap", "formation_energy_in_r2scan_ev": -1.18, "correction_included_in_hse06_ev": 0.15, "bonds_of_the_added_Sn": "O at 2.00, O at 2.00, O at 2.05, O at 2.05, O at 2.06 Å", "unpaired_electrons_tried_in_either_method": [0], "starts": {"HSE06": 1, "r²SCAN": 6}, "largest_force_ev_per_angstrom": 0.019, "relaxed_positions_of_atoms_that_moved_over_0.15_angstrom": {"In16": [9.36, 5.9, 9.06], "O43": [9.34, 10.26, 8.99], "O69": [7.39, 7.81, 8.37], "O86": [8.55, 9.96, 6.26]}}, {"charge": "0", "unpaired_electrons": 1, "carriers": "some spread over the cell", "bonds_of_the_added_Sn": "O at 2.00, O at 2.01, O at 2.05, O at 2.05, O at 2.06 Å", "atoms_with_most_spin": [{"atom": "In17", "spin": 0.03, "from_the_added_atom_angstrom": 6.7, "bonds": "O at 2.08, O at 2.14, O at 2.14, O at 2.15, O at 2.21 Å"}], "unpaired_electrons_tried_in_either_method": [1], "starts": {"HSE06": 2, "r²SCAN": 12}, "largest_force_ev_per_angstrom": 0.024, "relaxed_positions_of_atoms_that_moved_over_0.15_angstrom": {"O43": [9.35, 10.27, 8.99], "O69": [7.4, 7.8, 8.37], "O86": [8.55, 9.96, 6.25]}}, {"charge": "−1", "unpaired_electrons": 0, "carriers": "on or beside the defect", "formation_energy_in_r2scan_ev": 3.5, "correction_included_in_hse06_ev": 0.11, "bonds_of_the_added_Sn": "O at 2.11, O at 2.15, O at 2.40 Å", "other_minima": [{"uncorrected_energy_over_this_in_hse06_ev": -0.3, "unpaired_electrons": 0, "carriers": "some spread over the cell"}, {"uncorrected_energy_over_this_in_hse06_ev": 0.53, "unpaired_electrons": 2, "carriers": "some away from the defect"}], "unpaired_electrons_tried_in_either_method": [0, 2], "starts": {"HSE06": 3, "r²SCAN": 20}, "largest_force_ev_per_angstrom": 0.042, "relaxed_positions_of_atoms_that_moved_over_0.15_angstrom": {"Ga5": [6.27, 9.74, 11.28], "Ga12": [10.97, 9.28, 8.22], "In21": [4.92, 1.37, 7.33], "In22": [2.76, 7.64, 8.17], "In25": [5.85, 7.3, 9.32], "In27": [10.76, 1.41, 8.05], "O30": [0.74, 1.74, 9.83], "O32": [8.18, 4.68, 7.64], "O37": [8.43, 2.52, 9.7], "O43": [9.78, 10.45, 9.07], "O50": [3.55, 1.27, 5.68], "O52": [4.56, 8.67, 8.33], "O54": [5.03, 8.4, 10.93], "O57": [6.51, 7.99, 5.77], "O59": [4.55, 9.64, 4.56], "O66": [9.13, 2.16, 7.05], "O69": [7.7, 7.37, 8.36], "O70": [5.6, 10.57, 1.77], "O71": [9.73, 4.01, 4.49], "O72": [5.9, 10.43, 6.91], "O73": [6.13, 2.57, 0.92], "O75": [0.21, 8.34, 6.45], "O79": [3.33, 1.04, 8.59], "O81": [0.76, 10.68, 6.92], "O83": [3.35, 7.95, 6.14], "O85": [5.81, 10.97, 10.03], "Zn95": [6.78, 1.7, 10.34], "Zn97": [6.05, 10.26, 3.61], "Zn100": [9.88, 3.88, 6.41], "Zn103": [3.8, 10.07, 9.58]}}]}